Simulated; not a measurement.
{"material": "amorphous SiO₂/largely crystalline HfO₂ with an oxide layer of 75% P and 25% In", "family": "dipole layers between amorphous silica and largely crystalline hafnia", "design": {"dopant": "P", "codopant": "In", "share": 25}, "added_cations_1e14_per_cm2": {"In": 1.81, "P": 5.44}, "method": "Learned potentials made this structure. NEP89 quenched the two films, and PET-MAD relaxed them, and then, with every mass set to 25 u, melted the middle of the stack at 5000 K, held it at 3200 K for 4.5 ps, cooled it to 1400 K in 9 ps and then to 100 K, and relaxed it. r²SCAN at 500 eV (PAW, Γ point, dipole correction) then relaxed it for up to 12 steps, towards 0.12 eV/Å. Atoms tagged 0 stayed where the potentials put them, and those tagged 2 moved as one body. The undoped stacks' and crystalline oxides' values were calculated beforehand in the DFT code, with the same PAW files. A threshold shift is the vacuum step of a blank, which is the same stack with a layer of HfO₂, less this stack's. In trials with P alone, no chain of bonds joined the silica to the hafnia in 3 of 16 cells. The shift of such a cell is that of two separate faces with the oxide between them, and not of a bonded gate stack.", "check_against_measurements": "This method missed its check: for six elements, differences between mean shifts were 0.32 V off, where 0.25 was allowed and predicting no change gives 0.44. That supports a large change's direction, and not its size. The other quantities are unchecked. No measured shift was compared for In. No measured shift was compared for P.", "limits": "There is no silicon channel, gate metal or fixed charge, and the layer was put at the interface by hand. The potentials have no explicit long-range electrostatics. PET-MAD's energies favour large dipoles more than r²SCAN's do, so it probably exaggerates differences between layers. The slab's free faces can set its gap. The melt's height is fixed by an assumed volume for each oxide, which the added thickness mostly repeats.", "note": "This is one small glass. Its step scatters from glass to glass by 0.6 to 1.2 V, depending on the layer, so only the mean of many is a prediction. A state's shares are as the DFT code divides it among the atoms, and another division would give other shares.", "zero_of_the_shifts": "The blank only adds HfO₂ to HfO₂, which should shift nothing, yet its vacuum step lies 0.26 ± 0.05 V from that of the stack with no layer, for an unknown cause. So the zero of these shifts is unsure by about that much, and those from the blank were mostly more negative than the measured ones.", "threshold_shift_of_all_cells_V": {"mean": -0.354, "standard_error": 0.098, "cells": 124, "mean_from_the_stack_with_no_layer": -0.081}, "r2SCAN": {"vacuum_step_hafnia_less_silica_eV": -1.206, "slab_gap_eV": 3.964, "highest_filled_state_shares": {"O": 0.95, "Si": 0.0, "Hf": 0.05, "P": 0.0, "In": 0.0}, "lowest_empty_state_shares": {"O": 0.55, "Si": 0.04, "Hf": 0.05, "P": 0.02, "In": 0.34}, "threshold_shift_V": -0.434, "largest_force_left_eV_per_angstrom": 0.107, "dopants": {"In": {"effective_coordination_number": 4.17, "oxygen_bond_angstrom": 2.056, "share_of_its_oxygens_on_Si": 0.44, "share_of_its_oxygens_on_Hf": 0.22}, "P": {"effective_coordination_number": 3.76, "oxygen_bond_angstrom": 1.532, "share_of_its_oxygens_on_Si": 0.14, "share_of_its_oxygens_on_Hf": 0.5}}, "Si_O_Si_bridges": 45, "oxygens_on_one_Si": 6, "O_O_bonds": 0}, "HSE06_on_that_structure": {"vacuum_step_hafnia_less_silica_eV": -1.257, "slab_gap_eV": 5.033}, "structure_from_the_learned_potentials": {"cell_angstrom": [10.5, 10.5, 30.0], "elements": "O O Si O Si O Si O O O O Si O Si O O Si O O O O O O Si O O O O Si O O O Si Si Si O O Si O O Si O Si O O Si Si O O Si O Si Si O Si Si O O O O O O O O O O O Si O O Si Si O O Hf Hf O O O Hf Hf O O O O Hf Hf O Hf O Hf Hf O O O O O O O Hf Hf O O O O O O O O O Hf Hf O O O Hf Hf O O Hf O Hf O O O O Hf O Hf Hf O Hf Hf O O O O O Hf O Hf O O O O O O O P O O O O P O O O O O P O P O O P In O In P O", "tags": "00001100111011010101000000110000100001011011001110101111010001100100101011122122111212212221211121221111211112211212122221222111222112221212122111111111111111111111111111", "positions_angstrom": [[2.664, 7.051, 7.442], [5.564, 3.476, 7.914], [6.219, 0.589, 6.944], [2.446, 10.055, 8.854], [4.248, 6.126, 13.078], [5.559, 0.932, 10.032], [6.163, 3.412, 6.413], [1.375, 8.033, 5.409], [6.147, 10.219, 12.29], [7.236, 5.846, 10.168], [10.422, 7.85, 12.234], [8.824, 4.387, 7.231], [3.445, 7.192, 12.176], [4.832, 3.412, 11.885], [7.292, 1.156, 8.056], [9.12, 4.116, 11.133], [5.41, 6.345, 5.92], [4.21, 7.25, 9.707], [6.736, 7.254, 5.61], [10.423, 9.566, 10.12], [0.376, 8.959, 7.661], [8.032, 5.595, 7.911], [9.531, 3.603, 8.471], [0.558, 3.048, 8.493], [3.46, 4.846, 8.492], [6.916, 9.828, 6.209], [4.033, 4.535, 12.727], [7.164, 3.097, 9.793], [0.179, 8.973, 6.062], [4.008, 6.889, 5.226], [3.392, 2.081, 8.514], [5.607, 4.732, 5.596], [0.147, 3.558, 11.46], [7.649, 8.38, 6.401], [3.836, 6.4, 8.369], [9.908, 4.815, 6.091], [5.872, 1.86, 5.947], [7.748, 10.305, 11.992], [5.21, 6.528, 7.518], [1.882, 8.044, 10.105], [7.611, 4.344, 10.682], [7.77, 8.082, 8.012], [3.352, 8.103, 10.81], [9.39, 7.175, 9.818], [9.162, 8.438, 5.764], [3.307, 0.58, 7.891], [8.056, 6.772, 9.004], [8.462, 0.184, 13.355], [0.063, 2.248, 12.382], [0.934, 4.253, 5.985], [0.872, 4.759, 12.221], [4.21, 3.451, 8.777], [7.053, 1.49, 9.633], [4.591, 1.838, 12.221], [1.128, 9.145, 9.117], [4.953, 0.375, 11.445], [0.987, 2.714, 5.364], [4.571, 3.612, 10.339], [1.383, 4.032, 7.514], [1.86, 5.415, 5.352], [4.829, 0.07, 7.64], [0.926, 3.111, 10.063], [8.025, 0.886, 10.771], [2.594, 0.757, 6.436], [7.766, 3.491, 6.432], [6.533, 4.073, 12.06], [0.278, 0.039, 5.556], [2.464, 6.873, 5.822], [3.881, 9.646, 11.175], [0.528, 1.597, 7.745], [9.659, 8.36, 10.945], [1.073, 1.298, 6.215], [5.068, 6.931, 16.877], [4.022, 6.4, 14.638], [8.741, 5.283, 20.661], [2.46, 8.738, 24.354], [0.99, 8.74, 22.96], [2.395, 3.574, 20.886], [8.96, 8.749, 22.753], [2.462, 1.736, 24.353], [0.562, 6.925, 19.242], [10.222, 0.17, 21.148], [4.467, 6.986, 21.007], [1.314, 10.489, 24.774], [9.966, 5.183, 19.054], [2.461, 5.234, 24.351], [10.378, 3.487, 23.238], [1.693, 1.843, 19.235], [7.715, 5.239, 24.338], [3.759, 6.986, 24.724], [5.124, 6.988, 23.248], [3.386, 1.814, 20.638], [3.758, 10.487, 24.729], [7.251, 0.592, 20.729], [9.656, 1.014, 18.925], [4.831, 8.81, 19.091], [8.961, 1.738, 22.756], [7.246, 6.365, 20.127], [0.993, 5.236, 22.955], [5.122, 10.488, 23.25], [3.785, 5.105, 20.598], [0.769, 8.899, 15.442], [2.384, 0.052, 20.823], [2.771, 7.634, 16.29], [3.707, 8.742, 22.768], [4.748, 1.81, 19.087], [10.191, 6.756, 21.067], [4.943, 3.463, 21.042], [4.796, 0.01, 21.078], [6.236, 8.739, 22.954], [5.125, 3.487, 23.247], [0.924, 3.713, 19.454], [10.163, 3.42, 21.005], [6.238, 1.736, 22.961], [5.142, 5.136, 19.006], [10.38, 6.988, 23.236], [3.562, 8.842, 20.678], [9.011, 6.991, 24.706], [6.568, 10.486, 24.772], [7.713, 8.739, 24.339], [8.964, 5.24, 22.753], [6.038, 7.096, 18.714], [1.314, 3.488, 24.774], [9.01, 10.491, 24.716], [3.71, 1.735, 22.767], [1.836, 8.439, 19.689], [0.855, 10.395, 19.491], [8.521, 9.652, 16.968], [7.716, 1.737, 24.344], [10.376, 10.491, 23.241], [3.758, 3.483, 24.723], [5.978, 0.112, 19.384], [8.841, 1.634, 20.707], [6.238, 5.239, 22.953], [6.569, 3.491, 24.769], [1.317, 6.985, 24.769], [2.06, 5.512, 19.448], [9.009, 3.49, 24.709], [8.806, 1.173, 17.173], [3.71, 5.234, 22.767], [6.196, 3.365, 18.922], [0.992, 1.739, 22.959], [6.57, 6.99, 24.767], [9.736, 8.595, 18.881], [8.236, 5.699, 13.099], [1.248, 10.217, 17.472], [9.265, 4.992, 15.73], [6.422, 4.532, 14.591], [1.19, 10.395, 15.959], [7.428, 4.101, 17.389], [10.35, 0.72, 15.695], [8.39, 2.569, 15.599], [7.026, 1.448, 18.082], [1.242, 7.478, 15.926], [5.875, 6.366, 12.872], [1.082, 6.537, 14.775], [8.178, 8.88, 11.364], [9.737, 3.112, 17.485], [3.241, 5.133, 16.707], [8.423, 8.602, 18.073], [7.697, 3.433, 20.199], [6.844, 5.241, 13.391], [0.532, 7.055, 17.177], [2.326, 0.427, 15.22], [3.821, 6.372, 16.19], [9.576, 1.704, 13.983], [7.264, 9.016, 19.026], [10.3, 6.12, 13.238], [8.723, 3.89, 16.536], [7.875, 7.258, 17.603]]}, "structure_after_r2SCAN": {"cell_angstrom": [10.5, 10.5, 30.0], "elements": "O O Si O Si O Si O O O O Si O Si O O Si O O O O O O Si O O O O Si O O O Si Si Si O O Si O O Si O Si O O Si Si O O Si O Si Si O Si Si O O O O O O O O O O O Si O O Si Si O O Hf Hf O O O Hf Hf O O O O Hf Hf O Hf O Hf Hf O O O O O O O Hf Hf O O O O O O O O O Hf Hf O O O Hf Hf O O Hf O Hf O O O O Hf O Hf Hf O Hf Hf O O O O O Hf O Hf O O O O O O O P O O O O P O O O O O P O P O O P In O In P O", "tags": "00001100111011010101000000110000100001011011001110101111010001100100101011122122111212212221211121221111211112211212122221222111222112221212122111111111111111111111111111", "positions_angstrom": [[2.664, 7.051, 7.442], [5.564, 3.476, 7.914], [6.219, 0.589, 6.944], [2.446, 10.055, 8.854], [4.189, 6.088, 13.017], [5.564, 0.899, 10.039], [6.163, 3.412, 6.413], [1.375, 8.033, 5.409], [6.167, 10.193, 12.286], [7.26, 5.816, 10.159], [10.358, 7.763, 12.272], [8.824, 4.387, 7.231], [3.362, 7.155, 12.152], [4.811, 3.373, 11.878], [7.292, 1.156, 8.056], [9.107, 3.993, 11.16], [5.41, 6.345, 5.92], [4.21, 7.243, 9.707], [6.736, 7.254, 5.61], [10.428, 9.523, 10.154], [0.376, 8.959, 7.661], [8.032, 5.595, 7.911], [9.531, 3.603, 8.471], [0.558, 3.048, 8.493], [3.46, 4.846, 8.492], [6.916, 9.828, 6.209], [3.993, 4.487, 12.712], [7.149, 3.073, 9.798], [0.179, 8.973, 6.062], [4.008, 6.889, 5.226], [3.392, 2.081, 8.514], [5.607, 4.732, 5.596], [0.195, 3.592, 11.432], [7.649, 8.38, 6.401], [3.836, 6.4, 8.369], [9.908, 4.815, 6.091], [5.872, 1.86, 5.947], [7.759, 10.243, 11.949], [5.21, 6.528, 7.518], [1.877, 8.024, 10.078], [7.62, 4.313, 10.684], [7.77, 8.082, 8.012], [3.334, 8.086, 10.803], [9.422, 7.136, 9.789], [9.162, 8.438, 5.764], [3.307, 0.58, 7.891], [8.066, 6.765, 9.002], [8.533, 0.104, 13.291], [0.272, 2.227, 12.274], [0.934, 4.253, 5.985], [0.821, 4.817, 12.229], [4.21, 3.451, 8.777], [7.051, 1.469, 9.636], [4.595, 1.8, 12.224], [1.122, 9.142, 9.119], [4.96, 0.339, 11.451], [0.987, 2.714, 5.364], [4.557, 3.584, 10.337], [1.383, 4.032, 7.514], [1.86, 5.415, 5.352], [4.829, 0.07, 7.64], [0.981, 3.192, 10.033], [8.034, 0.848, 10.753], [2.594, 0.757, 6.436], [7.766, 3.491, 6.432], [6.496, 4.053, 12.036], [0.278, 0.039, 5.556], [2.464, 6.873, 5.822], [3.886, 9.613, 11.185], [0.528, 1.597, 7.745], [9.662, 8.288, 10.956], [1.073, 1.298, 6.215], [5.248, 6.993, 16.718], [4.071, 6.371, 14.583], [8.968, 5.428, 20.466], [2.649, 8.893, 24.162], [1.179, 8.896, 22.769], [2.632, 3.74, 20.716], [9.15, 8.904, 22.562], [2.651, 1.891, 24.162], [0.776, 7.097, 19.079], [10.427, 0.342, 20.943], [4.702, 7.145, 20.834], [1.504, 10.644, 24.583], [10.211, 5.322, 18.872], [2.65, 5.389, 24.16], [10.567, 3.642, 23.047], [1.954, 2.026, 19.054], [7.904, 5.394, 24.146], [3.948, 7.142, 24.532], [5.313, 7.143, 23.057], [3.632, 1.981, 20.452], [3.947, 10.642, 24.537], [7.479, 0.745, 20.487], [9.915, 1.268, 18.716], [5.057, 8.946, 18.899], [9.15, 1.893, 22.564], [7.503, 6.537, 19.906], [1.182, 5.392, 22.764], [5.311, 10.643, 23.059], [4.036, 5.271, 20.416], [1.053, 9.045, 15.275], [2.616, 0.22, 20.63], [2.948, 7.707, 16.231], [3.896, 8.897, 22.576], [5.006, 1.997, 18.898], [10.391, 6.912, 20.879], [5.144, 3.613, 20.89], [5.021, 0.167, 20.868], [6.426, 8.894, 22.763], [5.314, 3.642, 23.056], [1.189, 3.887, 19.311], [10.379, 3.579, 20.829], [6.428, 1.891, 22.77], [5.415, 5.28, 18.836], [10.569, 7.144, 23.045], [3.788, 8.998, 20.486], [9.201, 7.146, 24.515], [6.758, 10.641, 24.581], [7.903, 8.895, 24.148], [9.154, 5.395, 22.562], [6.288, 7.255, 18.501], [1.503, 3.643, 24.583], [9.199, 10.646, 24.525], [3.9, 1.89, 22.576], [2.048, 8.606, 19.517], [1.091, 10.578, 19.314], [8.841, 9.793, 16.736], [7.905, 1.892, 24.152], [10.565, 10.646, 23.049], [3.948, 3.639, 24.532], [6.191, 0.274, 19.159], [9.056, 1.801, 20.512], [6.428, 5.394, 22.762], [6.758, 3.647, 24.578], [1.506, 7.141, 24.578], [2.289, 5.716, 19.331], [9.198, 3.645, 24.518], [9.054, 1.317, 16.964], [3.9, 5.389, 22.576], [6.45, 3.517, 18.63], [1.182, 1.894, 22.767], [6.76, 7.145, 24.576], [9.93, 8.762, 18.727], [8.158, 5.765, 12.91], [1.518, 10.369, 17.308], [9.422, 5.057, 15.295], [6.434, 4.649, 14.54], [1.484, 10.532, 15.79], [7.652, 4.267, 17.072], [10.653, 0.864, 15.513], [8.549, 2.636, 15.327], [7.267, 1.593, 17.839], [1.433, 7.61, 15.783], [5.793, 6.359, 12.727], [1.274, 6.668, 14.639], [8.157, 8.82, 11.301], [9.95, 3.302, 17.134], [3.378, 5.211, 16.719], [8.669, 8.756, 17.842], [7.92, 3.596, 19.931], [6.796, 5.291, 13.284], [0.649, 7.236, 17.008], [2.646, 0.528, 15.07], [3.957, 6.421, 16.132], [9.719, 1.614, 13.779], [7.465, 9.198, 18.72], [10.22, 6.061, 13.389], [8.904, 3.985, 16.188], [8.126, 7.408, 17.37]]}, "run_times": ["melt and quench of 2 cells with the learned potential PET-MAD, 64 runs (170 atoms): 2,141 to 4,055 s each on 4 vCPUs (AMD EPYC, Intel Xeon).", "r²SCAN relaxation, 128 runs (170 atoms): 120 to 1,456 s each on 16 vCPUs (AMD EPYC, Intel Xeon).", "HSE06 single point, 4 runs (170 atoms): 403 to 1,291 s each on 16 vCPUs (AMD EPYC, Intel Xeon)."]}